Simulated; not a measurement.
{"formula": "Zn2GeSiN4", "space_group": "I-4", "property": "surface energy and band edges", "of": {"face": "(1 1 2)", "terminations": ["N, with 2 N at 0.17 Å beneath it as cut", "N, with Zn2GeSi at 1.75 Å beneath it as cut"]}, "method": {"name": "r²SCAN on a slab", "program": "dft"}, "notes": ["The cut parts a slightly buckled plane of atoms, and a face that ends in the whole plane can have very different values.", "The cut breaks 11.8 Zn–N (2.03 to 2.04 Å) and 5.9 Ge–N (1.86 Å) bonds per nm², for the two new faces together.", "The slab's two sides differ, so its energy and stress are their means, and any pair of numbers is in the order of the terminations.", "The slab is bare and stoichiometric. A learned potential (PET-OMat) chose its cut.", "The remaining notes are on the crystal's structure and ground state.", "The gap in r²SCAN is typically 20 to 30% too narrow, by our tests."], "caution": "Some of these results are doubtful; see the notes after them.", "values": {"mean_surface_energy_J_per_m2": null, "ionisation_energy_eV": null, "electron_affinity_eV": null}, "structure": {"cell": {"a": 4.496, "c": 8.515}, "sites": [["Zn", "2a", 0, 0, 0], ["Zn", "2c", 0, 0.5, 0.25], ["Ge", "2b", 0, 0, 0.5], ["Si", "2d", 0, 0.5, 0.75], ["N", "8g", 0.2059, 0.2607, 0.6299]], "relaxed_in": "r²SCAN", "starting_structure": "a calculated one from the Open Quantum Materials Database", "slab": {"atoms": 56, "thickness_A": 17.8, "surface_cell": {"a": 5.31, "b": 6.36, "gamma": 90.0}}}, "ground_state": {"method": "r²SCAN", "program": "dft", "energy_above_hull_meV_per_atom": 9, "magnetic_order": "none"}, "notes_on_the_results": {"notes": ["As cut, the slab has an electric field inside, from a polar cut or from charge that passes between its sides, and it wasn't relaxed. Another termination of this face needn't have one. Such a field tilts a slab's levels, and makes its energy depend on its thickness. So its figures are unreliable, and none is given as a value."], "on_the_method": {"known_error": "None applies, since it gives no value."}}, "run_times": {"this_property": ["The learned potential PET-OMat, first guess at the structure, which DFT may not use (8 atoms): 9 s on 4 vCPUs (AMD EPYC).", "The learned potential PET-OMat, screening and relaxations of candidate slabs, 4 runs (at most 128 atoms): from 56 s (1 face) to 12 min (14 faces) on 16 vCPUs, summing to 16 min.", "r²SCAN single point, 21 runs: from 15 s (32 atoms, 16 k-points, cell with vacuum) to 9.7 min (112 atoms, 49 k-points, cell with vacuum) on 16 vCPUs (AMD EPYC), summing to 37 min.", "r²SCAN single point, 7 runs: from 10 s (8 atoms, 128 k-points) to 25 s (16 atoms, 96 k-points) on 4 vCPUs (AMD EPYC), summing to 2.1 min.", "r²SCAN relaxation in a fixed cell, 5 runs (cell with vacuum): from 20 s (32 atoms, 16 k-points, 5 steps) to 2.3 min (80 atoms, 36 k-points, 6 steps) on 16 vCPUs (AMD EPYC), summing to 4.9 min.", "r²SCAN single point with band energies (48 atoms, 16 k-points, bands at 38 k-points, cell with vacuum): 53 s on 16 vCPUs (AMD EPYC).", "r²SCAN single point with band energies (8 atoms, 75 k-points, bands at 1 k-point): 8 s on 4 vCPUs (AMD EPYC).", "HSE06 single point with band energies (8 atoms, 75 k-points, bands at 3 k-points): 15 s on 16 vCPUs (AMD EPYC).", "HSE06 single point, 2 runs (cell with vacuum): 3.9 min (32 atoms, 9 k-points) and 39 min (48 atoms, 16 k-points) on 16 vCPUs (AMD EPYC).", "Together these used 27 vCPU-hours.", "These runs were for 6 cuts of its faces together."]}}